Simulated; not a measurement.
{"step": "SiCl2N(CH3)2* → SiClN(CH3)2* + Cl*", "face": "CoSi(100)", "about": "Part of a network of reactions for the thermal atomic layer deposition of CoSi on itself. The slab was cut from the crystal at rev-vdW-DF2's lattice (a = 4.419 Å), and is 7.5 Å thick, with its lowest 50% of atoms held and Co and Si outermost. In rev-vdW-DF2 it had the lowest surface energy, by only 1 to 3%, of 29 endings of 6 low-index faces that aren't polar, each in its smallest cell, at chemical potentials midway between those of the film's equilibria with its two neighbouring solids. In rev-vdW-DF2's tests of this slab with Cl, CO and an adatom, a finer k-mesh than the energies' moved an energy of adsorption by up to 0.008 eV (0.5%), a wider cell (where the site was the same) by 0.005 eV (0.3%), and more held layers by 0.01 eV (0.7%), where the percentages are of those energies' mean size. The clean slab has no moment in rev-vdW-DF2, but r²SCAN+rVV10 has a magnetic state that is 20 meV an atom lower, which isn't used.", "method": "Plane-wave PAW DFT in our DFT code. rev-vdW-DF2 made the structures and vibrations, from starts that learned potentials proposed, and r²SCAN+rVV10, optB88-vdW and RPBE are single points on those structures. optB88-vdW is close kin to rev-vdW-DF2, so their agreement shows little, and RPBE has no dispersion, so it binds large fragments too weakly. A star marks what is adsorbed. Each fragment is alone in its cell on a clean face, where a film that grows is crowded and rough. Energies are electronic, with no zero-point energy unless they say so. The slab is Co48Si48, with its lowest 48 atoms held, in a cell of 1.17 nm² by 25 Å, with a dipole correction. Its k-mesh is 2×2 shifted for structures and 3×3 for energies, which are extrapolated from a Gaussian smearing of 0.2 eV. Each energy had a search for lower electronic states. rev-vdW-DF2's also tested for a magnet, and the other methods have spin only where it found one. Wavenumbers are with the slab held still, so by the reduced mass the stretch of a bond to one of its atoms is too low, by up to about half where that atom is much the lighter. Reactants and products are each at their lowest found, and apart, from runs that aren't among those timed here. Atoms count as bonded within 1.22 times the sum of their covalent radii plus 0.1 Å, and hollows of different stacking aren't told apart.", "search": "The learned potential PET-MAD began 18 scans and 40 guesses with the bonds half made, and refined the lowest, which it also tried at 24 other places. Another learned potential climbed from 32 copies of the lowest tops. DFT tried 3 of the lowest paths, and a lower one may exist. Moves between sites and conformers are taken to be faster than the step. One calculator jumped between all these structures, which is the likely cause of any warning on its trajectory's energy.", "known_errors": ["Against 15 barriers of small molecules on Ru, Rh, Ir and NiAl, derived from measurements (three are those of functionals that match molecular beams, one of them RPBE), the mean absolute error was 0.41 eV (46% of the mean size) in rev-vdW-DF2, 0.50 (55%) in r²SCAN+rVV10, 0.35 (39%) in optB88-vdW and 0.16 (18%) in RPBE. On average rev-vdW-DF2 put the 7 from the gas 0.56 eV (77%) too low, the 5 splittings on the surface 0.29 eV (31%) too low and the 3 recombinations 0.28 eV (22%) too high. In rev-vdW-DF2, 29 differences between them of over 0.2 eV (0.87 on average) were 58% off, and 86% had the right sign. So rev-vdW-DF2 missed our pass mark (0.2 eV and 25%, with differences under 50% off and 85% right in sign). RPBE met it. Trends between faces are barely tested. No measured case had a halogen, a precursor or a large ligand, or was on Mo or a silicide.", "A random 162 steps were searched again on PET-MAD alone, about three times as hard and from another seed. In rev-vdW-DF2 its top was over 0.1 eV lower (about 14% of a typical barrier) in 24, and that much higher in 11. Only 10 of the lower ones were converged saddles that lead to the products, and those were at most 0.5 eV lower.", "As a test of the program alone, VASP made r²SCAN+rVV10 single points on the same structures for 1099 steps of smaller fragments without spin. Its barriers differed from our DFT code's by a mean 0.004 eV (0.6% of their mean size), and by at most 0.03."], "outcome": "The top is a saddle that was converged on DFT's forces, with a negative curvature along its mode. DFT relaxations from its two sides gave the structures before and after it. Those could stop at 0.05 eV/Å, so either may be a shelf and no true minimum.", "top_above_the_reactants_eV": {"rev-vdW-DF2": 0.61, "r²SCAN+rVV10": 0.54, "optB88-vdW": 0.71, "RPBE": 0.71, "range": "0.17 eV, 26% of their mean size (0.17 eV without RPBE)"}, "reaction_energy_eV": {"rev-vdW-DF2": 0.26, "r²SCAN+rVV10": 0.12, "optB88-vdW": 0.37, "RPBE": 0.24, "range": "0.25 eV, 101% of their mean size (0.25 eV without RPBE)", "signs": "agree"}, "rates": {"about": "By transition-state theory, at kT/h over the highest in free energy of the top and the two sides, with no tunnelling, diffusion or count of equivalent paths. Where two fragments meet, a constant is per site, and is to be multiplied by both coverages. The adsorbate's atoms vibrate harmonically on a rigid slab, with imaginary modes and those under 50 cm⁻¹ raised to that, which understates the entropy of what is loosely bound.", "°C": [200, 300, 400], "forward": {"rev-vdW-DF2_zero_point_change_to_the_top_eV": -0.02, "rev-vdW-DF2_prefactor_over_the_top_at_300_°C_per_s": "7.0e+12", "log10_rate_constant_per_s": {"rev-vdW-DF2": [6.5, 7.7, 8.4], "r²SCAN+rVV10": [7.2, 8.2, 8.9], "optB88-vdW": [5.4, 6.7, 7.6], "RPBE": [5.5, 6.8, 7.7], "range": [1.8, 1.5, 1.3], "range_without_RPBE": [1.8, 1.5, 1.3]}}, "backward": {"rev-vdW-DF2_zero_point_change_to_the_top_eV": 0.01, "rev-vdW-DF2_prefactor_over_the_top_at_300_°C_per_s": "3.5e+12", "log10_rate_constant_per_s": {"rev-vdW-DF2": [8.7, 9.4, 9.9], "r²SCAN+rVV10": [8.0, 8.8, 9.4], "optB88-vdW": [8.8, 9.5, 9.9], "RPBE": [7.5, 8.4, 9.0], "range": [1.3, 1.1, 0.9], "range_without_RPBE": [0.8, 0.7, 0.5]}}}, "in_rev-vdW-DF2": {"apart": {"SiCl2N(CH3)2*": "N to 1 Si; Si to 1 Co and 1 Si; Cl to 1 Co", "SiClN(CH3)2*": "N to 1 Si; Si to 2 Co and 2 Si", "Cl*": "Cl to 1 Co and 1 Si"}, "along_the_path": {"before": {"eV_against_the_top_on_the_structures_mesh": -0.11, "parting_Si10–Cl11_Å": 2.27, "bonded": "N to 1 Co; Si to 2 Co and 3 Si; Cl to 1 Co"}, "top": {"eV_against_the_top_on_the_structures_mesh": 0.0, "parting_Si10–Cl11_Å": 2.72, "bonded": "N to 1 Co; Si to 2 Co and 1 Si; Cl to 1 Co and 1 Si"}, "after": {"eV_against_the_top_on_the_structures_mesh": -0.09, "parting_Si10–Cl11_Å": 3.41, "bonded": "N to 1 Co; Si to 3 Co and 1 Si; Cl to 1 Co and 1 Si"}}, "at_the_top": {"bonds_to_the_slab_Å": {"N5–Co(s)": [2.09], "Si10–Co(s)": [2.2, 2.42], "Si10–Si(s)": [2.56], "Cl11–Co(s)": [2.42], "Cl11–Si(s)": [2.43]}, "own_bonds_Å": {"C1–N5": 1.48, "N5–C6": 1.48, "N5–Si10": 1.81, "Si10–Cl12": 2.1}, "bader_charge_e": -0.3, "bader_charges_e": {"C1": 0.3, "N5": -1.36, "C6": 0.31, "Si10": 1.66, "Cl11": -0.6, "Cl12": -0.73}, "work_function_eV": {"clean": 4.79, "with_it": 4.42}, "d_band_centre_of_the_bonded_atoms_when_clean_eV": -1.15, "largest_move_of_a_slab_atom_Å": 0.17, "wavenumbers_cm-1": "75i 63 68 88 110 140 157 178 199 205 236 250 293 320 404 434 503 594 916 1008 1074 1107 1130 1212 1388 1414 1418 1426 1436 1443 2915 2919 2976 2982 3024 3055", "structure_Å": "C1 0.00 0.00 2.93; H2 0.33 0.07 3.98; H3 -1.08 0.20 2.88; H4 0.18 -1.02 2.57; N5 0.71 1.00 2.10; C6 0.51 2.33 2.71; H7 0.94 3.12 2.09; H8 0.95 2.37 3.71; H9 -0.58 2.52 2.78; Si10 2.29 0.46 1.39; Cl11 3.59 2.75 2.07; Cl12 3.27 -0.63 2.90; Co(s) 0.31 0.88 0.06; Co(s) 2.86 0.36 -0.73; Si(s) 1.24 -1.37 -0.06; Si(s) 4.52 1.87 0.00; Co(s) 3.37 3.98 -0.01"}}, "run_times": ["a search for a fragment's poses with the learned potential PET-MAD (108 atoms): 1,294 s on 16 vCPUs (AMD EPYC).", "a search for a step's saddles with the learned potential PET-MAD (108 atoms): 1,176 s on 16 vCPUs (AMD EPYC).", "rev-vdW-DF2 search for a saddle and its ends in our DFT code, with the learned potential PET-MAD choosing the steps (108 atoms): 1,013 s on 16 vCPUs (AMD EPYC).", "rev-vdW-DF2 relaxation of a slab in our DFT code (96 atoms): 26 s on 16 vCPUs (AMD EPYC).", "rev-vdW-DF2 single point on a slab in our DFT code, with a search for lower electronic states, 3 runs (96 to 108 atoms): 18 to 587 s each on 16 vCPUs (AMD EPYC).", "r²SCAN+rVV10 single point on a slab in our DFT code, with a search for lower electronic states, 2 runs (96 to 108 atoms): 147 to 173 s each on 16 vCPUs (AMD EPYC).", "optB88-vdW single point on a slab in our DFT code, with a search for lower electronic states, 2 runs (96 to 108 atoms): 42 to 82 s each on 16 vCPUs (AMD EPYC).", "RPBE single point on a slab in our DFT code, with a search for lower electronic states, 2 runs (96 to 108 atoms): 36 to 92 s each on 16 vCPUs (AMD EPYC).", "searches for saddles and their ends with a learned potential, and not DFT (108 atoms): 18 s on one shared H100.", "rev-vdW-DF2 force constants of an adsorbate by finite differences in our DFT code, 2 runs (108 atoms): 896 to 1,051 s each on 16 vCPUs (AMD EPYC)."]}